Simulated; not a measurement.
{"formula": "BaMg3Sn2", "space_group": "C2/m", "property": "electric field gradients and quadrupole couplings", "method": {"name": "r²SCAN", "program": "dft", "known_error": "In our tests on 74 crystals, 83 quadrupole couplings of various elements lay typically 10% from the measured ones, and within 25% four times in five, though small ones can be far off."}, "notes": ["The gradients are for atoms at rest. Vzz is the tensor's principal value of largest size. A coupling is the size of eQVzz/h, for the isotope's tabulated quadrupole moment Q (Stone, IAEA, INDC(NDS)-0833, 2021). A site's number counts its element's sites in the structure's order.", "Spin–orbit coupling is left out, which can move the gradients at and beside Sn. In our tests it moved some heavy elements' by next to nothing, and Bi's in Bi₂Se₃ by over half."], "caution": "Some of these results are doubtful; see the notes after them.", "structure": {"cell": {"a": 18.301, "b": 4.721, "c": 8.862, "beta": 115.18}, "sites": [["Ba", "4i", 0.1451, 0, 0.0613], ["Mg", "4i", 0.0449, 0, 0.382], ["Mg", "4i", 0.3179, 0, 0.5521], ["Mg", "4i", 0.4099, 0, 0.3398], ["Sn", "4i", 0.198, 0, 0.6875], ["Sn", "4i", 0.4846, 0, 0.8217]], "relaxed_in": "r²SCAN", "starting_structure": "a calculated one from the Alexandria database"}, "values": {"sites": {"Ba": {"Vzz_1e21_V_per_m2": 3.65, "asymmetry": 0.43, "isotope": "137Ba", "quadrupole_coupling_size_MHz": 20.8, "highest_NQR_line_MHz": 10.7}, "Mg1": {"Vzz_1e21_V_per_m2": 1.26, "asymmetry": 0.18, "Vzz_axis": "at 82° to its shortest bond (to Sn)", "isotope": "25Mg", "quadrupole_coupling_size_MHz": 6.06, "highest_NQR_line_MHz": 1.8}, "Mg2": {"Vzz_1e21_V_per_m2": -0.58, "asymmetry": 0.63, "Vzz_axis": "towards a neighbouring Sn", "isotope": "25Mg", "quadrupole_coupling_size_MHz": 2.78, "highest_NQR_line_MHz": 0.784}, "Mg3": {"Vzz_1e21_V_per_m2": -0.79, "asymmetry": 0.59, "Vzz_axis": "at 14° to its shortest bond (to Sn)", "isotope": "25Mg", "quadrupole_coupling_size_MHz": 3.8, "highest_NQR_line_MHz": 1.08}, "Sn1": {"Vzz_1e21_V_per_m2": 3.22, "asymmetry": 0.7}, "Sn2": {"Vzz_1e21_V_per_m2": 17.6, "asymmetry": 0.24}}}, "ground_state": {"method": "r²SCAN", "program": "dft", "energy_above_hull_meV_per_atom": 16, "magnetic_order": "none"}, "notes_on_the_results": {"notes": ["At Ba, Sn1 and Sn2, a coarser mesh of k-points may change the gradient by up to a quarter, or by 0.04 × 10²¹ V/m² where it is small."]}, "run_times": {"this_property": ["r²SCAN single point with electric field gradients, 2 runs (12 atoms): 12 s (288 k-points) and 24 s (588 k-points) on 16 vCPUs (AMD EPYC)."]}}